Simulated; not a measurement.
{"formula": "CaCoHf2N4", "space_group": "Cmcm", "property": "altermagnetism and spin splitting", "method": {"name": "r²SCAN", "program": "dft", "known_error": "Its classing of a given order agreed with a second analysis for all 137 antiferromagnets in our tests, so it is as sure as the calculated order and structure."}, "notes": ["The values leave out spin–orbit coupling.", "The remaining notes are on the crystal's structure and ground state.", "r²SCAN can choose the wrong magnetic order, or give one to a crystal that really has none.", "r²SCAN puts the magnetic metals Cr, Fe and Co too low in energy beside many of their compounds, so this crystal's energy above the hull may be too high."], "caution": "The crystal's structure or ground state is in some doubt; see the notes after the results.", "structure": {"cell": {"a": 3.224, "b": 10.875, "c": 11.134}, "sites": [["Ca", "4c", 0, 0.1049, 0.25], ["Co", "4c", 0, 0.8409, 0.25], ["Hf", "8f", 0, 0.3666, 0.051], ["N", "4a", 0, 0, 0], ["N", "4c", 0, 0.4373, 0.25], ["N", "8f", 0, 0.2616, 0.6088]], "relaxed_in": "r²SCAN", "starting_structure": "a calculated one from the Alexandria database"}, "values": {"is_altermagnet": false, "largest_spin_moment_within_a_sphere_μB": 1.85}, "ground_state": {"method": "r²SCAN", "program": "dft", "energy_above_hull_meV_per_atom": 53, "magnetic_order": "antiferromagnetic"}, "notes_on_the_results": {"notes": ["In the calculated order, spins are opposed in all of the Co–Co pairs at 3.22 Å. The real crystal's pattern can be another.", "It isn't an altermagnet, since a translation takes one spin's atoms to the other's, which makes the two spins' bands the same at every k-point. None of the orders that were searched is one.", "The remaining notes are on the crystal's structure and ground state.", "In its magnetic order, a distortion shifts atoms by up to 0.01 Å, which is averaged out in the structure that is given.", "Without a U, the gap in r²SCAN of a compound with moments on an open d shell can be several times too narrow."]}}